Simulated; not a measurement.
{"formula": "Y2Ni2Al3", "space_group": "C2/m", "property": "relaxed structure and formation energy", "method": {"name": "r²SCAN", "program": "dft", "known_error": "On alloys and other crystals with few anions or none in our tests, it missed measured formation enthalpies by 0.05 eV per atom and volumes by 1.5% on average. Its competing phases and elements may have used any of our builds. Put on one zero, their energies agreed within 0.13 meV per atom in nine of ten, but about one magnetic run in fifty ended in another state."}, "notes": ["A learned potential took the relaxation's first steps, and DFT finished it. No distortion of lower symmetry was looked for, except any that an order of spins or orbitals brings, so the crystal may be unstable against one.", "The hull is built from a list of measured and predicted phases of these elements, in the same method. Most of those were relaxed by a learned potential and then loosely by DFT, which in a few left the potential's cell as it was.", "In our tests the cohesive energies of 22 transition metals missed by 0.4 eV per atom on average, and a compound carries its elements' errors in proportion.", "The states at the Fermi level are averaged over about 0.1 eV.", "A label such as Al1 counts that element's sites, in the structure's order.", "The formation energy is relative to hcp Y (ferromagnetic in r²SCAN, unlike the real metal; the moments lower that metal by about 40 meV per Y atom), ferromagnetic fcc Ni and fcc Al.", "Our list of phases has no other structure of this formula, so none was compared."], "caution": "Some of these results are doubtful; see the notes after them.", "structure": {"cell": {"a": 10.239, "b": 4.027, "c": 6.876, "beta": 117.53}, "sites": [["Y", "4i", 0.3605, 0, 0.2228], ["Ni", "4i", 0.3672, 0, 0.7933], ["Al", "2a", 0, 0, 0], ["Al", "4i", 0.1461, 0, 0.4388]], "relaxed_in": "r²SCAN", "before_relaxation": {"source": "a calculated one from the Alexandria database", "space_group": "C2/m", "cell": {"a": 10.225, "b": 4.057, "c": 6.91, "beta": 117.37}, "sites": [["Y", "4i", 0.3591, 0, 0.2215], ["Ni", "4i", 0.3667, 0, 0.791], ["Al", "2a", 0, 0, 0], ["Al", "4i", 0.143, 0, 0.4389]]}}, "values": {"formation_energy_eV_per_atom": -0.612, "energy_above_hull_meV_per_atom": 34, "cohesive_energy_eV_per_atom": 4.66, "band_gap_eV": 0.0, "states_at_fermi_level_per_eV_per_atom": 0.63, "unenhanced_sommerfeld_coefficient_mJ_per_K2_per_mol_of_atoms": 1.47, "density_g_per_cm3": 4.97, "volume_Å3_per_atom": 17.96, "magnetic_order": "ferromagnetic", "kind_of_order_is_decided_in_this_method": false, "net_moment_μB_per_formula_unit": 0.68, "dimensions_of_bonding": 3, "is_polar": false, "nearest_neighbours_Å": {"Ni–Al": 2.44, "Y–Ni": 2.84}, "neighbours": {"Y": "4 Ni (1 at 2.84, 1 at 2.99 and 2 at 3.04 Å), 8 Al at 3.10 to 3.29 Å and 3 Y (2 at 3.49 and 1 at 3.55 Å)", "Ni": "5 Al (1 at 2.44, 2 at 2.48 and 2 at 2.53 Å), 4 Y (1 at 2.84, 1 at 2.99 and 2 at 3.04 Å) and 1 Ni at 2.89 Å", "Al1": "4 Ni at 2.48 Å, 2 Al at 2.68 Å and 6 Y (4 at 3.24 and 2 at 3.28 Å) [icosahedron]", "Al2": "3 Ni (1 at 2.44 and 2 at 2.53 Å), 3 Al (1 at 2.68 and 2 at 2.76 Å) and 5 Y (2 at 3.10, 1 at 3.17 and 2 at 3.29 Å)"}, "lowest_mixture_of_other_formulas": [{"formula": "YNiAl2", "space_group": "Cmcm", "share_of_atoms": 0.571, "formation_energy_eV_per_atom": -0.681, "structure_is_from": "the Materials Project"}, {"formula": "YNiAl", "space_group": "Pnma", "share_of_atoms": 0.429, "formation_energy_eV_per_atom": -0.598, "structure_is_by_analogy": true}], "energy_above_that_mixture_meV_per_atom": 34}, "notes_on_the_results": {"notes": ["The relaxed crystal is itself among the listed phases, one from Alexandria.", "The magnetic order is undecided, since the lowest states are too close to rank with confidence. DFT often gives a metal weak moments that the real one lacks, so this one's may not be real."]}, "run_times": {"relaxation_and_ground_state": ["The learned potential PET-OMat, first guess at the structure, which DFT may not use (7 atoms): 8 s on 4 vCPUs (Intel Xeon).", "r²SCAN single point, 7 runs (7 atoms): from 8 s (240 k-points, light settings) to 23 s (240 k-points, spin-polarised, light settings) on 4 vCPUs, summing to 1.9 min.", "r²SCAN single point, 7 runs: from 7 s (7 atoms, 720 k-points) to 51 s (14 atoms, 144 k-points, spin-polarised, light settings) on 16 vCPUs (AMD EPYC), summing to 2.3 min.", "r²SCAN relaxation, 3 runs (7 atoms): from 9 s (288 k-points, 6 steps) to 42 s (720 k-points, spin-polarised, 5 steps) on 16 vCPUs (AMD EPYC), summing to 68 s.", "r²SCAN single point with band energies (7 atoms, 720 k-points, bands at 484 k-points, spin-polarised): 27 s on 16 vCPUs (AMD EPYC).", "Together these used 70 vCPU-minutes."]}}